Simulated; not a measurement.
{"formula": "YPu2I6", "space_group": "C2/m", "property": "plasma frequency and Fermi velocity", "method": {"name": "r²SCAN+rVV10", "program": "The DFT code and BoltzTraP2 26.3.1", "known_error": "In our tests on 28 metals, its plasma frequencies missed the measured ones by 13% in the median and were mostly too high, most of all in the magnets Fe and FeSn, at 1.7 and 2.6 times the measured."}, "notes": ["BoltzTraP2 interpolated the bands from 427 irreducible k-points. The sums over the Fermi surface are at 300 K, without spin–orbit coupling. The plasma frequency is Drude's, unscreened. All electrons are taken to have one mean free path λ, which isn't calculated. Correlations that make electrons heavier are left out.", "In reality an actinide's 5f bands are much changed by spin–orbit coupling and by correlation, which are left out, so these figures are only a rough guide wherever those bands reach the Fermi level.", "These are the figures of the magnetic order that is given, and can change much with that order.", "The remaining notes are on the crystal's structure and ground state.", "A partly filled 5f shell has several states in r²SCAN, and a calculation can end in one that is up to 0.1 eV per atom above the lowest, with another gap and another ranking of the magnetic orders. In our tests, r²SCAN's volumes for metals with moments on plutonium ran from 6% too small to 10% too large.", "The ground state's moments on plutonium are the spins alone, without the orbital moments that spin–orbit coupling brings. The real moments on plutonium, and their order, may be quite different, and in many such metals they vanish.", "DFT can miss strong correlation in the 5f bands of plutonium, so the real states at the Fermi level may be quite different.", "Without a U, r²SCAN+rVV10 can turn an insulating oxide or halide with moments into a metal.", "r²SCAN+rVV10 can give a metal moments that are too large, or that the real one lacks, and can choose the wrong order."], "caution": "The crystal's structure or ground state is in some doubt; see the notes after the results.", "structure": {"cell": {"a": 16.702, "b": 4.134, "c": 10.455, "beta": 109.19}, "sites": [["Y", "2a", 0, 0, 0], ["Pu", "4i", 0.317, 0, 0.6399], ["I", "4i", 0.0272, 0, 0.3024], ["I", "4i", 0.3227, 0, 0.3407], ["I", "4i", 0.3595, 0, 0.9705]], "relaxed_in": "r²SCAN+rVV10", "starting_structure": "a calculated one from the Alexandria database"}, "values": {"plasma_frequency_eV": 1.06, "rms_fermi_velocity_1e5_m_per_s": 1.43, "resistivity_times_mean_free_path_1e-16_ohm_m2": 91.4, "lowest_plasma_frequency_eV": 0.2, "highest_plasma_frequency_eV": 1.74, "resistivity_times_mean_free_path_along_best_axis_1e-16_ohm_m2": 38.6, "resistivity_times_mean_free_path_along_worst_axis_1e-16_ohm_m2": null, "spin_polarisation_of_current_percent": -38}, "ground_state": {"method": "r²SCAN+rVV10", "program": "dft", "energy_above_hull_meV_per_atom": 29, "magnetic_order": "ferromagnetic", "kind_of_order_is_decided_in_this_method": false}, "notes_on_the_results": {"notes": ["The plasma frequency is 1.74 eV along b, 0.55 at 23° from [101] and 0.20 at 4° from [10−1], with a root mean square of 1.06.", "The resistivity times λ is 38.6 × 10⁻¹⁶ Ω m² along b, 153 at 26° from [101] and 2500 along [10−1], with a harmonic mean of 91.4. A product of over 999 isn't given as a value, since it is only rough, and the k-mesh's noise can make it far too low.", "The mean plasma frequency is 0.59 eV for the majority spin and 0.88 eV for the minority spin, which add in squares. In these sums the two spins have 0.76 and 0.04 states per eV and atom, with root-mean-square velocities of 0.82 and 5.00 × 10⁵ m/s. With one relaxation time, the current's spin polarisation is 38%, in favour of the minority spin.", "The remaining notes are on the crystal's structure and ground state.", "The magnetic order is undecided, since the lowest states are too close to rank with confidence."]}, "run_times": {"this_property": ["r²SCAN+rVV10 single point with band energies, 5 runs (9 atoms, 288 k-points, spin-polarised): from 75 s (bands at 205 k-points) to 4.3 min (bands at 320 k-points) on 16 vCPUs, summing to 16 min.", "BoltzTraP2, band interpolation and Boltzmann transport, 3 runs (9 atoms, 10 bands): from 2 s (64 irreducible k-points) to 3 s (427 irreducible k-points) on 4 vCPUs (AMD EPYC), summing to 8 s.", "Together these used 4.3 vCPU-hours."]}}